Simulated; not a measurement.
{"material": "amorphous Nb₀.₅Si₀.₅O₁.₉₃N₀.₂₁ on GaN", "family": "amorphous insulators on GaN and silicon carbide", "design": {"channel": "GaN", "host": "Si", "guest": "Nb", "share": 0.5, "nitrogen": 0.1}, "what": "one periodic stack of amorphous Nb₀.₅Si₀.₅O₁.₉₃N₀.₂₁ and GaN(0001), with two interfaces", "formula": "Ga120Nb18H18N128O78Si18", "method": "Quenched from the melt with the learned potential PET-MAD, and partly relaxed in r²SCAN with the channel's inner planes held. The barriers use this stack's line-up, HSE06 edges for the channel, and dielectric-dependent PBE0 edges for the vibrating glass. The channel is two mirrored halves, whose backs are capped with hydrogen and face each other across a gap.", "check_against_measurements": {"summary": "Barriers for holes were compared with 18 photoemission values from three groups, mostly of simple oxides on GaN. A change of insulator within one group's values was 0.63 eV off, against 1.03 eV for predicting no change, but among the metal oxides alone it was hardly better than predicting no change. Barriers for electrons failed the same check (1.6 eV off, no better than no change), and oxynitrides, the interface's own dipole and the other properties are unchecked.", "properties": {"barrier for holes": {"bar": "missed, with an error in a change of 0.63 eV, where 0.5 was allowed and predicting no change gives 1.03", "least_change_taken_as_resolved": "0.65 eV"}}, "failed": {"barrier for electrons": "an error in a change of 1.63 eV, against a bar of 0.50 and 1.60 for predicting no change"}}, "known_limit": "Against 12 measured cases on GaN and SiC, ten of this method's conduction edges were within about 0.8 eV, as often high as low. MgO's was about 3 eV too low, and that of an oxide of Al and Ti 1.5 eV too high. So a change in the barrier for electrons between insulators was no better than predicting none.", "caveats": ["By our own rule, a cell is partly crystallised if its cations' strongest Bragg peak is over half a perfect crystal's. Glassy ones have 0.15 to 0.4 of it, and some lie between.", "The hybrid's gaps of these glasses can miss those of real films by about 2 eV either way. Silica's is 9.9 eV against a measured 8.9 (Afanas'ev and Stesmans, 2000), and MgO's barriers on GaN are 2.3 eV for holes and 0.1 for electrons, against a measured 1.2 and 2.8 (Supardan and colleagues, 2019)."], "against_photoemission": "This very pair wasn't compared. In the check's SiO₂ on GaN, the barrier for holes is within 0.1 eV of the median of 2 series of measurements (whose values span 1.2 eV). Nitrogen moves the valence edge, and this design may miss by another amount.", "quench_ps": 13.8, "partly_crystallised": false, "strongest_bragg_peak_of_the_cations": 0.183, "barriers_ev": {"electrons": 2.095, "holes": 0.277}, "r2scan_gap_at_one_k_point_ev": 0.739, "largest_force_left_ev_angstrom": 0.583, "structure_from_learned_potential": {"lattice_angstrom": [[9.567, 5.524, 0.0], [-9.567, 5.524, 0.0], [0.0, 0.0, 48.001]], "sites_fractional": [["Ga", 0.989, 0.4957, 0.5854], ["Ga", 0.1664, 0.8343, 0.5883], ["Ga", 0.9971, 0.9984, 0.5772], ["Ga", 0.1665, 0.3363, 0.5836], ["Ga", 0.3222, 0.6597, 0.5852], ["Ga", 0.3336, 0.166, 0.5846], ["Ga", 0.5062, 0.5033, 0.5853], ["Ga", 0.6593, 0.8292, 0.5853], ["Ga", 0.4981, 0.9987, 0.5841], ["Ga", 0.6623, 0.329, 0.5805], ["Ga", 0.83, 0.6677, 0.5818], ["Ga", 0.8322, 0.1678, 0.5787], ["N", 0.1572, 0.6652, 0.5726], ["N", 0.3303, 0.9984, 0.5723], ["N", 0.1648, 0.167, 0.5712], ["N", 0.3361, 0.5012, 0.5715], ["N", 0.4908, 0.8272, 0.5721], ["N", 0.4961, 0.3329, 0.5704], ["N", 0.6632, 0.6689, 0.57], ["N", 0.8281, 0.9943, 0.5702], ["N", 0.662, 0.1615, 0.5684], ["N", 0.8299, 0.5, 0.57], ["N", 0.003, 0.8342, 0.5713], ["N", 0.0022, 0.3378, 0.5705], ["Ga", 0.1654, 0.6669, 0.5313], ["Ga", 0.3327, 0.9993, 0.5311], ["Ga", 0.1684, 0.1685, 0.5297], ["Ga", 0.335, 0.5013, 0.5307], ["Ga", 0.4984, 0.8322, 0.5309], ["Ga", 0.4992, 0.3339, 0.53], ["Ga", 0.6652, 0.6667, 0.5299], ["Ga", 0.8309, 0.9979, 0.529], ["Ga", 0.6647, 0.1655, 0.5288], ["Ga", 0.8338, 0.4999, 0.5297], ["Ga", 0.0015, 0.8318, 0.5298], ["Ga", 0.0017, 0.3357, 0.5297], ["N", 0.0, 0.5, 0.5171], ["N", 0.1667, 0.8333, 0.5171], ["N", 0.0, 0.0, 0.5171], ["N", 0.1667, 0.3333, 0.5171], ["N", 0.3333, 0.6667, 0.5171], ["N", 0.3333, 0.1667, 0.5171], ["N", 0.5, 0.5, 0.5171], ["N", 0.6667, 0.8333, 0.5171], ["N", 0.5, 0.0, 0.5171], ["N", 0.6667, 0.3333, 0.5171], ["N", 0.8333, 0.6667, 0.5171], ["N", 0.8333, 0.1667, 0.5171], ["Ga", 0.0, 0.5, 0.4763], ["Ga", 0.1667, 0.8333, 0.4763], ["Ga", 0.0, 0.0, 0.4763], ["Ga", 0.1667, 0.3333, 0.4763], ["Ga", 0.3333, 0.6667, 0.4763], ["Ga", 0.3333, 0.1667, 0.4763], ["Ga", 0.5, 0.5, 0.4763], ["Ga", 0.6667, 0.8333, 0.4763], ["Ga", 0.5, 0.0, 0.4763], ["Ga", 0.6667, 0.3333, 0.4763], ["Ga", 0.8333, 0.6667, 0.4763], ["Ga", 0.8333, 0.1667, 0.4763], ["N", 0.1667, 0.6667, 0.463], ["N", 0.3333, 1.0, 0.463], ["N", 0.1667, 0.1667, 0.463], ["N", 0.3333, 0.5, 0.463], ["N", 0.5, 0.8333, 0.463], ["N", 0.5, 0.3333, 0.463], ["N", 0.6667, 0.6667, 0.463], ["N", 0.8333, 1.0, 0.463], ["N", 0.6667, 0.1667, 0.463], ["N", 0.8333, 0.5, 0.463], ["N", 0.0, 0.8333, 0.463], ["N", 1.0, 0.3333, 0.463], ["Ga", 0.1667, 0.6667, 0.4222], ["Ga", 0.3333, 1.0, 0.4222], ["Ga", 0.1667, 0.1667, 0.4222], ["Ga", 0.3333, 0.5, 0.4222], ["Ga", 0.5, 0.8333, 0.4222], ["Ga", 0.5, 0.3333, 0.4222], ["Ga", 0.6667, 0.6667, 0.4222], ["Ga", 0.8333, 1.0, 0.4222], ["Ga", 0.6667, 0.1667, 0.4222], ["Ga", 0.8333, 0.5, 0.4222], ["Ga", 0.0, 0.8333, 0.4222], ["Ga", 1.0, 0.3333, 0.4222], ["N", 0.0, 0.5, 0.4089], ["N", 0.1667, 0.8333, 0.4089], ["N", 0.0, 0.0, 0.4089], ["N", 0.1667, 0.3333, 0.4089], ["N", 0.3333, 0.6667, 0.4089], ["N", 0.3333, 0.1667, 0.4089], ["N", 0.5, 0.5, 0.4089], ["N", 0.6667, 0.8333, 0.4089], ["N", 0.5, 0.0, 0.4089], ["N", 0.6667, 0.3333, 0.4089], ["N", 0.8333, 0.6667, 0.4089], ["N", 0.8333, 0.1667, 0.4089], ["Ga", 0.0, 0.5, 0.3681], ["Ga", 0.1667, 0.8333, 0.3681], ["Ga", 0.0, 0.0, 0.3681], ["Ga", 0.1667, 0.3333, 0.3681], ["Ga", 0.3333, 0.6667, 0.3681], ["Ga", 0.3333, 0.1667, 0.3681], ["Ga", 0.5, 0.5, 0.3681], ["Ga", 0.6667, 0.8333, 0.3681], ["Ga", 0.5, 0.0, 0.3681], ["Ga", 0.6667, 0.3333, 0.3681], ["Ga", 0.8333, 0.6667, 0.3681], ["Ga", 0.8333, 0.1667, 0.3681], ["N", 0.1667, 0.6667, 0.3548], ["N", 0.3333, 1.0, 0.3548], ["N", 0.1667, 0.1667, 0.3548], ["N", 0.3333, 0.5, 0.3548], ["N", 0.5, 0.8333, 0.3548], ["N", 0.5, 0.3333, 0.3548], ["N", 0.6667, 0.6667, 0.3548], ["N", 0.8333, 1.0, 0.3548], ["N", 0.6667, 0.1667, 0.3548], ["N", 0.8333, 0.5, 0.3548], ["N", 0.0, 0.8333, 0.3548], ["N", 1.0, 0.3333, 0.3548], ["H", 0.3333, 1.0, 0.3335], ["H", 0.1667, 0.1667, 0.3335], ["H", 0.3333, 0.5, 0.3335], ["H", 0.5, 0.8333, 0.3335], ["H", 0.6667, 0.6667, 0.3335], ["H", 0.6667, 0.1667, 0.3335], ["H", 0.8333, 0.5, 0.3335], ["H", 0.0, 0.8333, 0.3335], ["H", 1.0, 0.3333, 0.3335], ["Ga", 0.0088, 0.5038, 0.9995], ["Ga", 0.166, 0.8376, 0.0012], ["Ga", 0.9958, 0.0033, 0.9967], ["Ga", 0.1699, 0.3369, 0.0011], ["Ga", 0.3368, 0.6755, 0.002], ["Ga", 0.33, 0.1667, 0.999], ["Ga", 0.501, 0.5038, 0.0061], ["Ga", 0.6643, 0.8384, 0.9982], ["Ga", 0.4986, 0.0048, 0.0026], ["Ga", 0.6681, 0.3344, 0.9986], ["Ga", 0.8362, 0.6713, 0.9987], ["Ga", 0.8343, 0.1741, 0.0019], ["N", 0.1694, 0.6711, 0.0147], ["N", 0.3317, 0.003, 0.0144], ["N", 0.1642, 0.1659, 0.0126], ["N", 0.3369, 0.5087, 0.0143], ["N", 0.5017, 0.8388, 0.0145], ["N", 0.5007, 0.3361, 0.0128], ["N", 0.6678, 0.6726, 0.0127], ["N", 0.8307, 0.0029, 0.0123], ["N", 0.6647, 0.1706, 0.0146], ["N", 0.8366, 0.502, 0.0112], ["N", 0.9985, 0.8395, 0.0126], ["N", 0.0058, 0.3382, 0.0143], ["Ga", 0.1667, 0.6671, 0.0547], ["Ga", 0.3328, 0.0, 0.0545], ["Ga", 0.1657, 0.1653, 0.0534], ["Ga", 0.3326, 0.5011, 0.0552], ["Ga", 0.5008, 0.834, 0.0546], ["Ga", 0.5001, 0.3318, 0.0543], ["Ga", 0.6686, 0.6694, 0.0543], ["Ga", 0.8335, 0.0002, 0.0534], ["Ga", 0.6665, 0.1674, 0.0547], ["Ga", 0.8341, 0.5003, 0.0531], ["Ga", 1.0, 0.835, 0.0535], ["Ga", 0.0011, 0.3345, 0.0545], ["N", 0.0, 0.5, 0.0674], ["N", 0.1667, 0.8333, 0.0674], ["N", 0.0, 0.0, 0.0674], ["N", 0.1667, 0.3333, 0.0674], ["N", 0.3333, 0.6667, 0.0674], ["N", 0.3333, 0.1667, 0.0674], ["N", 0.5, 0.5, 0.0674], ["N", 0.6667, 0.8333, 0.0674], ["N", 0.5, 0.0, 0.0674], ["N", 0.6667, 0.3333, 0.0674], ["N", 0.8333, 0.6667, 0.0674], ["N", 0.8333, 0.1667, 0.0674], ["Ga", 0.0, 0.5, 0.1082], ["Ga", 0.1667, 0.8333, 0.1082], ["Ga", 0.0, 0.0, 0.1082], ["Ga", 0.1667, 0.3333, 0.1082], ["Ga", 0.3333, 0.6667, 0.1082], ["Ga", 0.3333, 0.1667, 0.1082], ["Ga", 0.5, 0.5, 0.1082], ["Ga", 0.6667, 0.8333, 0.1082], ["Ga", 0.5, 0.0, 0.1082], ["Ga", 0.6667, 0.3333, 0.1082], ["Ga", 0.8333, 0.6667, 0.1082], ["Ga", 0.8333, 0.1667, 0.1082], ["N", 0.1667, 0.6667, 0.1215], ["N", 0.3333, 1.0, 0.1215], ["N", 0.1667, 0.1667, 0.1215], ["N", 0.3333, 0.5, 0.1215], ["N", 0.5, 0.8333, 0.1215], ["N", 0.5, 0.3333, 0.1215], ["N", 0.6667, 0.6667, 0.1215], ["N", 0.8333, 1.0, 0.1215], ["N", 0.6667, 0.1667, 0.1215], ["N", 0.8333, 0.5, 0.1215], ["N", 0.0, 0.8333, 0.1215], ["N", 1.0, 0.3333, 0.1215], ["Ga", 0.1667, 0.6667, 0.1623], ["Ga", 0.3333, 1.0, 0.1623], ["Ga", 0.1667, 0.1667, 0.1623], ["Ga", 0.3333, 0.5, 0.1623], ["Ga", 0.5, 0.8333, 0.1623], ["Ga", 0.5, 0.3333, 0.1623], ["Ga", 0.6667, 0.6667, 0.1623], ["Ga", 0.8333, 1.0, 0.1623], ["Ga", 0.6667, 0.1667, 0.1623], ["Ga", 0.8333, 0.5, 0.1623], ["Ga", 0.0, 0.8333, 0.1623], ["Ga", 1.0, 0.3333, 0.1623], ["N", 0.0, 0.5, 0.1757], ["N", 0.1667, 0.8333, 0.1757], ["N", 0.0, 0.0, 0.1757], ["N", 0.1667, 0.3333, 0.1757], ["N", 0.3333, 0.6667, 0.1757], ["N", 0.3333, 0.1667, 0.1757], ["N", 0.5, 0.5, 0.1757], ["N", 0.6667, 0.8333, 0.1757], ["N", 0.5, 0.0, 0.1757], ["N", 0.6667, 0.3333, 0.1757], ["N", 0.8333, 0.6667, 0.1757], ["N", 0.8333, 0.1667, 0.1757], ["Ga", 0.0, 0.5, 0.2164], ["Ga", 0.1667, 0.8333, 0.2164], ["Ga", 0.0, 0.0, 0.2164], ["Ga", 0.1667, 0.3333, 0.2164], ["Ga", 0.3333, 0.6667, 0.2164], ["Ga", 0.3333, 0.1667, 0.2164], ["Ga", 0.5, 0.5, 0.2164], ["Ga", 0.6667, 0.8333, 0.2164], ["Ga", 0.5, 0.0, 0.2164], ["Ga", 0.6667, 0.3333, 0.2164], ["Ga", 0.8333, 0.6667, 0.2164], ["Ga", 0.8333, 0.1667, 0.2164], ["N", 0.1667, 0.6667, 0.2298], ["N", 0.3333, 1.0, 0.2298], ["N", 0.1667, 0.1667, 0.2298], ["N", 0.3333, 0.5, 0.2298], ["N", 0.5, 0.8333, 0.2298], ["N", 0.5, 0.3333, 0.2298], ["N", 0.6667, 0.6667, 0.2298], ["N", 0.8333, 1.0, 0.2298], ["N", 0.6667, 0.1667, 0.2298], ["N", 0.8333, 0.5, 0.2298], ["N", 0.0, 0.8333, 0.2298], ["N", 1.0, 0.3333, 0.2298], ["H", 0.3333, 1.0, 0.251], ["H", 0.1667, 0.1667, 0.251], ["H", 0.3333, 0.5, 0.251], ["H", 0.5, 0.8333, 0.251], ["H", 0.6667, 0.6667, 0.251], ["H", 0.6667, 0.1667, 0.251], ["H", 0.8333, 0.5, 0.251], ["H", 0.0, 0.8333, 0.251], ["H", 1.0, 0.3333, 0.251], ["Si", 0.0883, 0.9763, 0.7024], ["N", 0.8341, 0.8094, 0.8051], ["O", 0.0414, 0.0137, 0.8942], ["O", 0.7466, 0.4979, 0.6563], ["Si", 0.6614, 0.8293, 0.6567], ["O", 0.2481, 0.2096, 0.8589], ["O", 0.0258, 0.0566, 0.6824], ["O", 0.1618, 0.8125, 0.9638], ["O", 0.8154, 0.6897, 0.9623], ["O", 0.9532, 0.4144, 0.8952], ["O", 0.8013, 0.4904, 0.7965], ["Nb", 0.3471, 0.3493, 0.6389], ["N", 0.6539, 0.5954, 0.8316], ["N", 0.526, 0.6894, 0.8907], ["Si", 0.5037, 0.8642, 0.9478], ["O", 0.8378, 0.2431, 0.9674], ["Nb", 0.9306, 0.1553, 0.6867], ["N", 0.7679, 0.004, 0.6645], ["Nb", 0.9375, 0.8712, 0.7716], ["O", 0.5058, 0.0013, 0.9629], ["O", 0.5253, 0.0111, 0.6223], ["O", 0.5709, 0.0308, 0.7466], ["O", 0.8661, 0.7653, 0.8631], ["Nb", 0.509, 0.8297, 0.755], ["O", 0.5317, 0.4608, 0.7767], ["Nb", 0.2529, 0.137, 0.8931], ["O", 0.8171, 0.6927, 0.7578], ["O", 0.3225, 0.8476, 0.6714], ["O", 0.4686, 0.8359, 0.7917], ["O", 0.0813, 0.674, 0.8699], ["Si", 0.697, 0.5985, 0.641], ["O", 0.3268, 0.9335, 0.8138], ["Nb", 0.5888, 0.8639, 0.8795], ["O", 0.0729, 0.2494, 0.72], ["O", 0.4379, 0.2019, 0.9062], ["Si", 0.4377, 0.4801, 0.7546], ["O", 0.698, 0.393, 0.8578], ["O", 0.8389, 0.1623, 0.6164], ["O", 0.0133, 0.0875, 0.7759], ["Si", 0.3074, 0.263, 0.8274], ["O", 0.3272, 0.187, 0.6227], ["O", 0.2491, 0.6124, 0.622], ["O", 0.1047, 0.8859, 0.7843], ["Nb", 0.9398, 0.0551, 0.9221], ["O", 0.7113, 0.9188, 0.7493], ["O", 0.4604, 0.4253, 0.7239], ["Si", 0.5867, 0.4455, 0.8501], ["O", 0.6944, 0.5995, 0.9142], ["O", 0.0182, 0.3225, 0.6665], ["O", 0.1743, 0.8537, 0.6262], ["Si", 0.7851, 0.3923, 0.6407], ["O", 0.2268, 0.5182, 0.8633], ["Nb", 0.1405, 0.559, 0.8915], ["O", 0.9634, 0.759, 0.9141], ["O", 0.4319, 0.4696, 0.9292], ["Si", 0.8338, 0.642, 0.932], ["O", 0.0742, 0.641, 0.6614], ["Si", 0.733, 0.0782, 0.7429], ["O", 0.2259, 0.3691, 0.9658], ["Nb", 0.6953, 0.0974, 0.6407], ["O", 0.1044, 0.9056, 0.8402], ["O", 0.2504, 0.1268, 0.8076], ["O", 0.2642, 0.5891, 0.6805], ["O", 0.6214, 0.8373, 0.961], ["Si", 0.1845, 0.6914, 0.9513], ["O", 0.8622, 0.5115, 0.934], ["Si", 0.7658, 0.7677, 0.8389], ["O", 0.9981, 0.9166, 0.7294], ["O", 0.8557, 0.2018, 0.7603], ["O", 0.7052, 0.7132, 0.6632], ["O", 0.8186, 0.6841, 0.6186], ["Nb", 0.8, 0.3033, 0.8663], ["O", 0.2658, 0.3674, 0.7539], ["Nb", 0.8497, 0.3333, 0.9341], ["O", 0.4491, 0.8423, 0.8501], ["O", 0.2013, 0.708, 0.9181], ["O", 0.7105, 0.1237, 0.8602], ["O", 0.1957, 0.2303, 0.9202], ["O", 0.193, 0.3547, 0.6221], ["O", 0.7088, 0.8686, 0.8491], ["O", 0.5049, 0.4461, 0.878], ["Nb", 0.0449, 0.8195, 0.8777], ["O", 0.9421, 0.4554, 0.6248], ["Nb", 0.1321, 0.5144, 0.6512], ["O", 0.6688, 0.305, 0.6175], ["Nb", 0.7187, 0.5849, 0.7923], ["N", 0.2353, 0.6487, 0.8153], ["O", 0.7698, 0.9517, 0.9057], ["O", 0.6492, 0.312, 0.9597], ["Nb", 0.4963, 0.161, 0.9409], ["N", 0.529, 0.5038, 0.6256], ["Si", 0.1967, 0.9614, 0.8128], ["O", 0.7046, 0.2359, 0.9101], ["O", 0.1061, 0.879, 0.6796], ["Nb", 0.1483, 0.4685, 0.8253], ["Nb", 0.0491, 0.2564, 0.7636], ["O", 0.5051, 0.9024, 0.9156], ["O", 0.473, 0.6408, 0.7537], ["Si", 0.5399, 0.5546, 0.9039], ["Si", 0.3761, 0.7551, 0.6883], ["O", 0.6443, 0.8416, 0.6231], ["O", 0.2563, 0.3702, 0.8179], ["N", 0.36, 0.1531, 0.9613], ["N", 0.3077, 0.35, 0.6761], ["O", 0.0736, 0.3939, 0.7869], ["O", 0.349, 0.7258, 0.9613], ["O", 0.5192, 0.7834, 0.6737], ["O", 0.235, 0.9614, 0.8889], ["O", 0.9473, 0.2246, 0.9225], ["O", 0.9653, 0.0116, 0.9589], ["O", 0.755, 0.2644, 0.6622], ["Si", 0.3688, 0.8151, 0.8207], ["Si", 0.2632, 0.386, 0.934], ["O", 0.2046, 0.4731, 0.9176], ["O", 0.7911, 0.1341, 0.7116], ["O", 0.3929, 0.7851, 0.7212], ["O", 0.2453, 0.1088, 0.7111], ["Si", 0.1712, 0.8135, 0.6586], ["Nb", 0.2755, 0.2911, 0.7129], ["O", 0.4736, 0.3256, 0.8296], ["O", 0.9539, 0.381, 0.8405], ["O", 0.0749, 0.5346, 0.9628]]}, "structure_after_r2scan": {"lattice_angstrom": [[9.567, 5.524, 0.0], [-9.567, 5.524, 0.0], [0.0, 0.0, 48.001]], "sites_fractional": [["Ga", 0.9921, 0.4957, 0.5856], ["Ga", 0.1688, 0.8318, 0.5887], ["Ga", 0.999, 0.9983, 0.5781], ["Ga", 0.1691, 0.3367, 0.5844], ["Ga", 0.3258, 0.6598, 0.5857], ["Ga", 0.3356, 0.1648, 0.5846], ["Ga", 0.5101, 0.5038, 0.5861], ["Ga", 0.6624, 0.8294, 0.5856], ["Ga", 0.5019, 0.9988, 0.5854], ["Ga", 0.6645, 0.3287, 0.5816], ["Ga", 0.8327, 0.6683, 0.5824], ["Ga", 0.8347, 0.1677, 0.58], ["N", 0.1599, 0.6639, 0.5725], ["N", 0.333, 0.9969, 0.5727], ["N", 0.1667, 0.1672, 0.5714], ["N", 0.3389, 0.5005, 0.5717], ["N", 0.4941, 0.8278, 0.5722], ["N", 0.499, 0.3326, 0.5706], ["N", 0.666, 0.6689, 0.5701], ["N", 0.8304, 0.9945, 0.5703], ["N", 0.6649, 0.1618, 0.569], ["N", 0.8319, 0.5001, 0.5704], ["N", 0.0061, 0.8345, 0.5714], ["N", 0.0043, 0.3371, 0.5707], ["Ga", 0.1658, 0.6666, 0.5315], ["Ga", 0.3332, 0.9989, 0.5314], ["Ga", 0.1684, 0.1687, 0.53], ["Ga", 0.3354, 0.5013, 0.5311], ["Ga", 0.4986, 0.8324, 0.5313], ["Ga", 0.4998, 0.3341, 0.5304], ["Ga", 0.6653, 0.6666, 0.5302], ["Ga", 0.8311, 0.998, 0.5294], ["Ga", 0.665, 0.1655, 0.5293], ["Ga", 0.8337, 0.4998, 0.5301], ["Ga", 0.0019, 0.832, 0.5301], ["Ga", 0.0019, 0.3355, 0.5301], ["N", 0.0, 0.5, 0.5171], ["N", 0.1667, 0.8333, 0.5171], ["N", 0.0, 0.0, 0.5171], ["N", 0.1667, 0.3333, 0.5171], ["N", 0.3333, 0.6667, 0.5171], ["N", 0.3333, 0.1667, 0.5171], ["N", 0.5, 0.5, 0.5171], ["N", 0.6667, 0.8333, 0.5171], ["N", 0.5, 0.0, 0.5171], ["N", 0.6667, 0.3333, 0.5171], ["N", 0.8333, 0.6667, 0.5171], ["N", 0.8333, 0.1667, 0.5171], ["Ga", 0.0, 0.5, 0.4763], ["Ga", 0.1667, 0.8333, 0.4763], ["Ga", 0.0, 0.0, 0.4763], ["Ga", 0.1667, 0.3333, 0.4763], ["Ga", 0.3333, 0.6667, 0.4763], ["Ga", 0.3333, 0.1667, 0.4763], ["Ga", 0.5, 0.5, 0.4763], ["Ga", 0.6667, 0.8333, 0.4763], ["Ga", 0.5, 0.0, 0.4763], ["Ga", 0.6667, 0.3333, 0.4763], ["Ga", 0.8333, 0.6667, 0.4763], ["Ga", 0.8333, 0.1667, 0.4763], ["N", 0.1667, 0.6667, 0.463], ["N", 0.3333, 1.0, 0.463], ["N", 0.1667, 0.1667, 0.463], ["N", 0.3333, 0.5, 0.463], ["N", 0.5, 0.8333, 0.463], ["N", 0.5, 0.3333, 0.463], ["N", 0.6667, 0.6667, 0.463], ["N", 0.8333, 1.0, 0.463], ["N", 0.6667, 0.1667, 0.463], ["N", 0.8333, 0.5, 0.463], ["N", 0.0, 0.8333, 0.463], ["N", 1.0, 0.3333, 0.463], ["Ga", 0.1667, 0.6667, 0.4222], ["Ga", 0.3333, 1.0, 0.4222], ["Ga", 0.1667, 0.1667, 0.4222], ["Ga", 0.3333, 0.5, 0.4222], ["Ga", 0.5, 0.8333, 0.4222], ["Ga", 0.5, 0.3333, 0.4222], ["Ga", 0.6667, 0.6667, 0.4222], ["Ga", 0.8333, 1.0, 0.4222], ["Ga", 0.6667, 0.1667, 0.4222], ["Ga", 0.8333, 0.5, 0.4222], ["Ga", 0.0, 0.8333, 0.4222], ["Ga", 1.0, 0.3333, 0.4222], ["N", 0.0, 0.5, 0.4089], ["N", 0.1667, 0.8333, 0.4089], ["N", 0.0, 0.0, 0.4089], ["N", 0.1667, 0.3333, 0.4089], ["N", 0.3333, 0.6667, 0.4089], ["N", 0.3333, 0.1667, 0.4089], ["N", 0.5, 0.5, 0.4089], ["N", 0.6667, 0.8333, 0.4089], ["N", 0.5, 0.0, 0.4089], ["N", 0.6667, 0.3333, 0.4089], ["N", 0.8333, 0.6667, 0.4089], ["N", 0.8333, 0.1667, 0.4089], ["Ga", 0.0, 0.5, 0.3681], ["Ga", 0.1667, 0.8333, 0.3681], ["Ga", 0.0, 0.0, 0.3681], ["Ga", 0.1667, 0.3333, 0.3681], ["Ga", 0.3333, 0.6667, 0.3681], ["Ga", 0.3333, 0.1667, 0.3681], ["Ga", 0.5, 0.5, 0.3681], ["Ga", 0.6667, 0.8333, 0.3681], ["Ga", 0.5, 0.0, 0.3681], ["Ga", 0.6667, 0.3333, 0.3681], ["Ga", 0.8333, 0.6667, 0.3681], ["Ga", 0.8333, 0.1667, 0.3681], ["N", 0.1667, 0.6667, 0.3548], ["N", 0.3333, 1.0, 0.3548], ["N", 0.1667, 0.1667, 0.3548], ["N", 0.3333, 0.5, 0.3548], ["N", 0.5, 0.8333, 0.3548], ["N", 0.5, 0.3333, 0.3548], ["N", 0.6667, 0.6667, 0.3548], ["N", 0.8333, 1.0, 0.3548], ["N", 0.6667, 0.1667, 0.3548], ["N", 0.8333, 0.5, 0.3548], ["N", 0.0, 0.8333, 0.3548], ["N", 1.0, 0.3333, 0.3548], ["H", 0.3333, 1.0, 0.3335], ["H", 0.1667, 0.1667, 0.3335], ["H", 0.3333, 0.5, 0.3335], ["H", 0.5, 0.8333, 0.3335], ["H", 0.6667, 0.6667, 0.3335], ["H", 0.6667, 0.1667, 0.3335], ["H", 0.8333, 0.5, 0.3335], ["H", 0.0, 0.8333, 0.3335], ["H", 1.0, 0.3333, 0.3335], ["Ga", 0.009, 0.5008, 0.9997], ["Ga", 0.1676, 0.8331, 0.9996], ["Ga", 0.9966, 0.9984, 0.997], ["Ga", 0.1684, 0.3321, 0.0003], ["Ga", 0.3357, 0.6719, 0.0018], ["Ga", 0.3279, 0.162, 0.9992], ["Ga", 0.4996, 0.5, 0.0052], ["Ga", 0.6656, 0.8354, 0.9991], ["Ga", 0.4986, 0.0002, 0.002], ["Ga", 0.6671, 0.3323, 0.9993], ["Ga", 0.8374, 0.6645, 0.9981], ["Ga", 0.8344, 0.171, 0.001], ["N", 0.1701, 0.6692, 0.015], ["N", 0.3316, 0.9976, 0.0143], ["N", 0.1626, 0.1619, 0.0131], ["N", 0.3352, 0.5047, 0.0139], ["N", 0.5016, 0.8348, 0.0147], ["N", 0.4987, 0.3331, 0.0133], ["N", 0.6697, 0.6684, 0.0122], ["N", 0.8323, 0.0011, 0.0124], ["N", 0.665, 0.1667, 0.0142], ["N", 0.8369, 0.4976, 0.0122], ["N", 0.9996, 0.8341, 0.012], ["N", 0.0055, 0.3344, 0.0141], ["Ga", 0.1667, 0.6674, 0.0545], ["Ga", 0.3325, 0.9989, 0.0541], ["Ga", 0.1654, 0.1649, 0.0534], ["Ga", 0.3324, 0.5007, 0.0548], ["Ga", 0.5004, 0.8339, 0.0546], ["Ga", 0.4996, 0.3316, 0.0542], ["Ga", 0.6689, 0.6685, 0.0538], ["Ga", 0.8341, 0.0004, 0.0532], ["Ga", 0.6663, 0.1667, 0.0542], ["Ga", 0.8343, 0.4996, 0.0531], ["Ga", 0.0005, 0.8342, 0.0529], ["Ga", 0.0011, 0.3342, 0.0541], ["N", 0.0, 0.5, 0.0674], ["N", 0.1667, 0.8333, 0.0674], ["N", 0.0, 0.0, 0.0674], ["N", 0.1667, 0.3333, 0.0674], ["N", 0.3333, 0.6667, 0.0674], ["N", 0.3333, 0.1667, 0.0674], ["N", 0.5, 0.5, 0.0674], ["N", 0.6667, 0.8333, 0.0674], ["N", 0.5, 0.0, 0.0674], ["N", 0.6667, 0.3333, 0.0674], ["N", 0.8333, 0.6667, 0.0674], ["N", 0.8333, 0.1667, 0.0674], ["Ga", 0.0, 0.5, 0.1082], ["Ga", 0.1667, 0.8333, 0.1082], ["Ga", 0.0, 0.0, 0.1082], ["Ga", 0.1667, 0.3333, 0.1082], ["Ga", 0.3333, 0.6667, 0.1082], ["Ga", 0.3333, 0.1667, 0.1082], ["Ga", 0.5, 0.5, 0.1082], ["Ga", 0.6667, 0.8333, 0.1082], ["Ga", 0.5, 0.0, 0.1082], ["Ga", 0.6667, 0.3333, 0.1082], ["Ga", 0.8333, 0.6667, 0.1082], ["Ga", 0.8333, 0.1667, 0.1082], ["N", 0.1667, 0.6667, 0.1215], ["N", 0.3333, 1.0, 0.1215], ["N", 0.1667, 0.1667, 0.1215], ["N", 0.3333, 0.5, 0.1215], ["N", 0.5, 0.8333, 0.1215], ["N", 0.5, 0.3333, 0.1215], ["N", 0.6667, 0.6667, 0.1215], ["N", 0.8333, 1.0, 0.1215], ["N", 0.6667, 0.1667, 0.1215], ["N", 0.8333, 0.5, 0.1215], ["N", 0.0, 0.8333, 0.1215], ["N", 1.0, 0.3333, 0.1215], ["Ga", 0.1667, 0.6667, 0.1623], ["Ga", 0.3333, 1.0, 0.1623], ["Ga", 0.1667, 0.1667, 0.1623], ["Ga", 0.3333, 0.5, 0.1623], ["Ga", 0.5, 0.8333, 0.1623], ["Ga", 0.5, 0.3333, 0.1623], ["Ga", 0.6667, 0.6667, 0.1623], ["Ga", 0.8333, 1.0, 0.1623], ["Ga", 0.6667, 0.1667, 0.1623], ["Ga", 0.8333, 0.5, 0.1623], ["Ga", 0.0, 0.8333, 0.1623], ["Ga", 1.0, 0.3333, 0.1623], ["N", 0.0, 0.5, 0.1757], ["N", 0.1667, 0.8333, 0.1757], ["N", 0.0, 0.0, 0.1757], ["N", 0.1667, 0.3333, 0.1757], ["N", 0.3333, 0.6667, 0.1757], ["N", 0.3333, 0.1667, 0.1757], ["N", 0.5, 0.5, 0.1757], ["N", 0.6667, 0.8333, 0.1757], ["N", 0.5, 0.0, 0.1757], ["N", 0.6667, 0.3333, 0.1757], ["N", 0.8333, 0.6667, 0.1757], ["N", 0.8333, 0.1667, 0.1757], ["Ga", 0.0, 0.5, 0.2164], ["Ga", 0.1667, 0.8333, 0.2164], ["Ga", 0.0, 0.0, 0.2164], ["Ga", 0.1667, 0.3333, 0.2164], ["Ga", 0.3333, 0.6667, 0.2164], ["Ga", 0.3333, 0.1667, 0.2164], ["Ga", 0.5, 0.5, 0.2164], ["Ga", 0.6667, 0.8333, 0.2164], ["Ga", 0.5, 0.0, 0.2164], ["Ga", 0.6667, 0.3333, 0.2164], ["Ga", 0.8333, 0.6667, 0.2164], ["Ga", 0.8333, 0.1667, 0.2164], ["N", 0.1667, 0.6667, 0.2298], ["N", 0.3333, 1.0, 0.2298], ["N", 0.1667, 0.1667, 0.2298], ["N", 0.3333, 0.5, 0.2298], ["N", 0.5, 0.8333, 0.2298], ["N", 0.5, 0.3333, 0.2298], ["N", 0.6667, 0.6667, 0.2298], ["N", 0.8333, 1.0, 0.2298], ["N", 0.6667, 0.1667, 0.2298], ["N", 0.8333, 0.5, 0.2298], ["N", 0.0, 0.8333, 0.2298], ["N", 1.0, 0.3333, 0.2298], ["H", 0.3333, 1.0, 0.251], ["H", 0.1667, 0.1667, 0.251], ["H", 0.3333, 0.5, 0.251], ["H", 0.5, 0.8333, 0.251], ["H", 0.6667, 0.6667, 0.251], ["H", 0.6667, 0.1667, 0.251], ["H", 0.8333, 0.5, 0.251], ["H", 0.0, 0.8333, 0.251], ["H", 1.0, 0.3333, 0.251], ["Si", 0.0845, 0.9523, 0.7014], ["N", 0.8491, 0.7867, 0.8034], ["O", 0.0434, 0.9799, 0.8919], ["O", 0.7579, 0.5024, 0.6559], ["Si", 0.6673, 0.8288, 0.6568], ["O", 0.2655, 0.176, 0.857], ["O", 0.0319, 0.0402, 0.681], ["O", 0.171, 0.8026, 0.9622], ["O", 0.829, 0.649, 0.9611], ["O", 0.9397, 0.3633, 0.8877], ["O", 0.807, 0.4485, 0.8074], ["Nb", 0.3528, 0.3444, 0.6387], ["N", 0.6579, 0.5777, 0.8296], ["N", 0.5365, 0.6617, 0.8903], ["Si", 0.5091, 0.8529, 0.9477], ["O", 0.847, 0.2323, 0.9655], ["Nb", 0.9468, 0.1469, 0.6873], ["N", 0.7719, 0.0026, 0.6653], ["Nb", 0.957, 0.8385, 0.771], ["O", 0.508, 0.99, 0.9623], ["O", 0.5336, 0.0112, 0.6232], ["O", 0.5892, 0.0017, 0.7471], ["O", 0.8797, 0.7422, 0.8592], ["Nb", 0.5277, 0.7994, 0.7536], ["O", 0.5628, 0.4357, 0.7751], ["Nb", 0.2548, 0.1042, 0.8923], ["O", 0.8561, 0.6498, 0.7602], ["O", 0.3178, 0.8311, 0.6735], ["O", 0.5082, 0.8135, 0.7912], ["O", 0.0705, 0.631, 0.8691], ["Si", 0.7047, 0.6014, 0.6413], ["O", 0.3532, 0.9053, 0.8107], ["Nb", 0.5975, 0.8345, 0.8803], ["O", 0.0942, 0.2285, 0.7198], ["O", 0.4352, 0.1881, 0.9072], ["Si", 0.467, 0.4512, 0.7524], ["O", 0.7345, 0.4213, 0.8619], ["O", 0.8457, 0.159, 0.6173], ["O", 0.0466, 0.0618, 0.7757], ["Si", 0.342, 0.2336, 0.8268], ["O", 0.3299, 0.1817, 0.6224], ["O", 0.2603, 0.6142, 0.6221], ["O", 0.1253, 0.8578, 0.7838], ["Nb", 0.9446, 0.017, 0.9211], ["O", 0.7296, 0.8901, 0.7476], ["O", 0.4829, 0.3878, 0.722], ["Si", 0.6032, 0.4334, 0.8501], ["O", 0.6851, 0.5528, 0.9159], ["O", 0.0277, 0.3149, 0.6674], ["O", 0.1762, 0.8382, 0.6267], ["Si", 0.7944, 0.3943, 0.641], ["O", 0.2396, 0.4972, 0.8647], ["Nb", 0.1324, 0.5209, 0.8905], ["O", 0.9583, 0.7222, 0.9119], ["O", 0.4187, 0.4393, 0.9264], ["Si", 0.8348, 0.5985, 0.9301], ["O", 0.0781, 0.6207, 0.6621], ["Si", 0.7519, 0.0509, 0.7444], ["O", 0.2361, 0.3432, 0.966], ["Nb", 0.7032, 0.1001, 0.6421], ["O", 0.135, 0.8769, 0.8395], ["O", 0.2842, 0.1001, 0.8065], ["O", 0.2755, 0.5754, 0.6796], ["O", 0.6278, 0.8311, 0.9621], ["Si", 0.1899, 0.6775, 0.9502], ["O", 0.8692, 0.4715, 0.9292], ["Si", 0.7743, 0.7503, 0.8365], ["O", 0.9916, 0.8927, 0.7283], ["O", 0.8714, 0.1652, 0.7642], ["O", 0.712, 0.7134, 0.6641], ["O", 0.8257, 0.692, 0.6189], ["Nb", 0.8403, 0.3338, 0.8517], ["O", 0.2951, 0.3364, 0.7525], ["Nb", 0.8444, 0.2852, 0.929], ["O", 0.4701, 0.8249, 0.8495], ["O", 0.1992, 0.6726, 0.917], ["O", 0.7352, 0.156, 0.8509], ["O", 0.188, 0.1928, 0.9197], ["O", 0.1963, 0.3547, 0.6231], ["O", 0.7251, 0.8529, 0.849], ["O", 0.5052, 0.4215, 0.876], ["Nb", 0.0496, 0.7886, 0.8762], ["O", 0.9476, 0.4517, 0.6242], ["Nb", 0.1437, 0.502, 0.6506], ["O", 0.6743, 0.3035, 0.6185], ["Nb", 0.7423, 0.5521, 0.7935], ["N", 0.2802, 0.6277, 0.8137], ["O", 0.7719, 0.9107, 0.9063], ["O", 0.64, 0.3092, 0.9616], ["Nb", 0.4967, 0.1556, 0.9426], ["N", 0.5371, 0.5024, 0.6262], ["Si", 0.2237, 0.9335, 0.8115], ["O", 0.674, 0.1712, 0.9172], ["O", 0.092, 0.8482, 0.6791], ["Nb", 0.2008, 0.4506, 0.824], ["Nb", 0.0673, 0.2238, 0.763], ["O", 0.509, 0.8714, 0.915], ["O", 0.4976, 0.6106, 0.7508], ["Si", 0.5379, 0.5205, 0.903], ["Si", 0.3801, 0.7416, 0.6886], ["O", 0.6497, 0.8359, 0.6232], ["O", 0.3066, 0.3528, 0.8179], ["N", 0.3517, 0.1322, 0.9625], ["N", 0.3139, 0.3284, 0.6758], ["O", 0.1173, 0.367, 0.7857], ["O", 0.3552, 0.7162, 0.9612], ["O", 0.5249, 0.7819, 0.6736], ["O", 0.2373, 0.9285, 0.8909], ["O", 0.94, 0.1798, 0.9194], ["O", 0.9661, 0.9867, 0.959], ["O", 0.7667, 0.2696, 0.663], ["Si", 0.403, 0.7948, 0.8189], ["Si", 0.2523, 0.3498, 0.9331], ["O", 0.174, 0.4247, 0.9189], ["O", 0.8168, 0.1236, 0.7142], ["O", 0.3984, 0.7593, 0.7218], ["O", 0.2466, 0.0749, 0.7103], ["Si", 0.1684, 0.7921, 0.6589], ["Nb", 0.2936, 0.2625, 0.7127], ["O", 0.5082, 0.2973, 0.8307], ["O", 0.0053, 0.3788, 0.8316], ["O", 0.0875, 0.5287, 0.9649]]}, "definitions": "The barrier for holes is the channel's valence edge less the insulator's, and that for electrons is the insulator's conduction edge less the channel's. By our own rule, the glass's valence edge passes over one filled level for every 20 anions, which in oxides usually puts it 0.2 to 0.7 eV under the highest, and with nitrogen can put it further. Its conduction edge passes over up to as many empty levels that are spread over fewer than ten atoms.", "run_times": ["r²SCAN and HSE06 on the channel's crystal (4 atoms): 11 s on 16 vCPUs (Intel Xeon).", "melt, quench and vibrations of the glass with PET-MAD, 6 runs (107 atoms): 1,673 to 2,183 s each on 4 vCPUs (AMD EPYC).", "r²SCAN relaxation of the glass in the DFT code, 6 runs (107 atoms): 275 to 1,195 s each on 16 vCPUs (Intel Xeon).", "levels of the glass in the DFT code, once with HSE06 and twice with dielectric-dependent PBE0, 6 runs (107 atoms): 284 to 1,560 s each on 16 vCPUs (Intel Xeon).", "melt and quench of the insulator on the channel with PET-MAD, 10 runs (290 atoms): 813 to 2,011 s each on 16 vCPUs (AMD EPYC, Intel Xeon).", "r²SCAN relaxation of the stack in the DFT code, 10 runs (380 atoms): 601 to 1,205 s each on 16 vCPUs (Intel Xeon)."]}